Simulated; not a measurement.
{"title": "A matched pair for the selective deposition of Ru: Ru(EtCp)₂, with SiMe₃(NMe₂) as the inhibitor, on Ru(0001) and on InGaZnO₄", "precursor": "Ru(EtCp)₂ [bis(ethylcyclopentadienyl)ruthenium]", "inhibitor": "SiMe₃(NMe₂) [(dimethylamino)trimethylsilane]", "co-reactant": "H₂ [hydrogen]", "series": ["Selective deposition: Ru(EtCp)₂ [bis(ethylcyclopentadienyl)ruthenium], after SiMe₃(NMe₂) [(dimethylamino)trimethylsilane], on two surfaces. The first is bare Ru(0001), and the second is each member in turn"], "method": "Plane-wave PAW DFT, on periodic slabs. Learned potentials quenched any glass and proposed the poses and paths, and r²SCAN+rVV10 refined the lowest, so it gives the structures, bond lengths and charges. The other functionals' energies are single points on those structures, with hybrids only where the slab has a gap. A lower pose or path may exist, and only a few sorts of first reaction were searched. On a layer those were up to three sorts at what is left of the surface, and one attack on the inhibitor.", "known_errors": "Such calculations failed our test of whether they predict a measured selectivity. A kinetic rule, which we fixed beforehand, turned their energies into a call of growth on one surface, on the other, or with no selectivity. It was right for 22 of 50 published cases (44%), where always saying “no selectivity” is right for 25. Of the 25 selective cases it got 6 and had 3 backwards, and it called 9 of the other 25 selective. Where all the functionals agreed it was right for 19 of 38. On 24 further cases it got 11, as does that same guess. This tests the slabs, the energies and that rule together, and says nothing of any one energy's accuracy. The simpler comparisons of rates that are given here weren't tested themselves, and neither they nor the methods' agreement should be read as a forecast of whether or where a film grows. Each surface is one small, ideal patch, which is taken to stay as it is. A rate is that of the most reactive site that was found, however scarce, so a face with few such sites can seem as reactive as one with many. Steps, grain boundaries, dirt, later reactions, the precursor's decomposition in the gas and the growth of nuclei are left out, so a ratio of first steps' rates isn't a film's selectivity. This method's transition states missed our check against measurements: r²SCAN+rVV10 put 18 of 19, mostly of small molecules on silicon and metals, lower against the gas than experiments do, and was off by 0.38 eV on average (76% of their mean size, or 3.7 decades in a rate at 250 °C), and rev-vdW-DF2 by 0.30 eV (59%). A second check judged r²SCAN+rVV10's mean errors by pass marks that we fixed beforehand. Its measurements are mostly of small molecules, and its desorptions mostly of weakly bound ones, near 200 K. The 55 free-energy barriers to desorption from metals were 22% off, mostly too high, which passes, but is no better than guessing one value for all (rev-vdW-DF2 was 30% off, mostly too low, and misses). Without Au and Ag r²SCAN+rVV10's error is 32%, which would miss. The 31 on bare oxides and graphite were 18% off, which passes (rev-vdW-DF2 was 29% off, and misses). The 20 prefactors of desorption were 1.5 decades off, mostly too high, which only just passes, but is no better than guessing one value for all. The 16 free-energy barriers to a first reaction on metals were 26% off, mostly too low, which misses (rev-vdW-DF2 was 26% off, mostly too low, and misses). The 14 free-energy barriers to a layer's decomposition on metals were 51% off, mostly too high, which misses, and is no better than guessing one value for all (rev-vdW-DF2 was 50% off, and misses). The worst was four times too high, in a perfect layer that left its fragments no free site, and 3 more layers gave no value. The 10 chances that a precursor reacts at a collision were 4.2 decades off, too high in 8, which misses, and is no better than guessing one value for all (rev-vdW-DF2 was 4.0 decades off, too high in 8, and misses). About half of those references are our estimates from the dose that saturates a face, whereas the calculation is for its best site. The 12 chances that H₂ or CH₄ reacts at a collision with a metal were 1.6 decades off, too high in 12, which passes (rev-vdW-DF2 was 1.0 decades off, too high in 10, and passes). The 43 full layers' densities were 27% off, which misses. On metals the outcome was right for 42 of 43 molecules that react on heating, and 18 of 27 that leave whole, which misses. Another 5 of its slowest cases hadn't ended. No rate was checked for a precursor of Mo, Ru or Hf, on a native oxide, or for any precursor on a layer. The InGaZnO₄ slab isn't in its lowest form. The values here count from the slab as it was prepared, unless they say otherwise.", "definitions": "Energies are electronic ones, in eV, with no zero-point term. A binding energy, a top and a reaction energy count from the surface and the molecule apart, and are negative where they lie lower. A reaction's top is its highest saddle, or what stands in for one, and its products may lie higher still. Its barrier is that top above the whole molecule's bound state, as it's given. No barrier was searched between that state and the gas or a path's start, so the desorption barrier is taken as the binding's size. A reaction's values are those of the site where its path was followed, and its product may lie lower at another. A table of the fastest reaction's rates takes each method's own fastest at each temperature. But on a layer each reaction's way in from the gas was followed too, and gives the top where it's the harder step. A layer's loss counts from the intact layer, with any co-reactant apart. It's that of one of the better-held molecules, so a weaker one may go sooner, and the last ones later. A method that has no value for it is given r²SCAN+rVV10's in the fates. Those and the uptakes are a freshly dosed layer's, before any co-reactant. A star marks what is bound to the surface, and ·H a molecule or ligand that has taken up a hydrogen.", "rates": {"about": "Rates are by transition-state theory, from each named method's energies on r²SCAN+rVV10's structures, with a value for each temperature. The spread is the range of the methods' logarithms. rev-vdW-DF2 and optB88-vdW are close kin, so their agreement shows little. Gases are ideal, with their translation, rigid rotation, symmetry number and spin. Calculated vibrations are r²SCAN+rVV10's harmonic ones, of the whole molecule and of the surface's light atoms that it engages. A small imaginary one counts as real, and any under 50 cm⁻¹ is raised to that. Estimated vibrations come from a rule of ours, which turns a gas's rigid motions into soft vibrations and is fitted to calculated ones, so their prefactors are only typical ones. On 919 calculated states, most of them outside that fit, it misses the free energy's thermal part by 12% on average (about 13-fold in a rate at 280 °C), and by far more with bulky ligands, so it's shifted to match a like calculated state where there is one. For a bulky precursor that is bonded or reacting on an insulator's layer, that shift instead comes from fits of ours to how tightly its structure is held, made on about 4,000 calculated states. With each face left out in turn, they miss those states' thermal part by 5% on average (about threefold in a rate at 250 °C). They're less sure in the most crowded states, and at a top that is no saddle. On a conductor's layer the same fits are used, and are less sure, since they were made on insulators. They're corrected there by half of their mean miss on the clean face, for that precursor or else for others. Every site is taken to cover 0.2 nm², to match the calculated one, to ignore its neighbours and to trap each molecule that strikes it while it's empty. Desorption follows from that by detailed balance. “At once” marks a constant over kT/h, about 10¹³ s⁻¹, where this theory fails and no spread is given. A reaction's rate is how fast an unreacted site is converted for good, if that were its only reaction. A product can fall back until its by-product leaves, or until a further step uses it up, which is assumed to take a second. Only the time that a site spends unreacted is counted, so a rate can exceed that step's. A layer's group that leaves as a molecule counts as lost only once it's in the gas. An H atom that splits off an arriving molecule on a metal is assumed not to return. The rate includes the wait for a molecule, so it can't exceed the collisions, and methods that all reach that limit may still differ on the barrier. Tunnelling, other conformers and a weakly bound molecule's free gliding are left out, so the spread isn't the whole error. These are single steps on an ideal face, and not rates of growth.", "celsius": [150, 250, 350], "pressures_Pa": {"precursor": 10, "inhibitor": 100, "co-reactant": 100}}, "surfaces": {"Ru(0001)": {"is": "bare Ru(0001)", "work_function_eV": {"r²SCAN+rVV10": 5.15}}, "InGaZnO₄": {"is": "amorphous InGaZnO₄ with 6.9 OH per nm²", "note": "This is one patch of 1.2 nm² of one glass, whose sites differ from each other and from other patches'.", "slab's_band_edges_from_the_vacuum_eV": {"r²SCAN+rVV10": {"highest_filled": -5.87, "lowest_empty": -3.96}, "HSE06-D3(BJ)": {"highest_filled": -6.7, "lowest_empty": -3.64}}}}, "precursor_on_the_clean_surfaces": {"Ru(0001)": {"cell": "1.01 nm², 64 atoms before the gas, 3×3 k-points and 510 eV", "doubts": ["Some of these results are doubtful; see the notes after them."], "whole_molecule": {"shortest_distances_Å": {"its Ru to the face's Ru": 2.56, "its C to the face's Ru": 2.14}, "its_most_stretched_bond": "Ru–C, by 114%", "bader_charge_of_the_bound_molecule_e": -0.38, "binding_energy_eV": {"r²SCAN+rVV10": -3.15, "rev-vdW-DF2": -2.7, "optB88-vdW": -2.62, "spread": "0.53 eV (17%)"}, "vibrations": "calculated", "desorption": {"log10_prefactor_per_second_at_250_C": 18.1, "log10_rate_constant_per_second": {"r²SCAN+rVV10": [-20.3, -13.0, -8.0], "rev-vdW-DF2": [-15.0, -8.6, -4.3], "optB88-vdW": [-14.0, -7.9, -3.7], "spread": [6.3, 5.1, 4.3]}}}, "fastest_reaction_by_r²SCAN+rVV10_at_250_C": {"equation": "Ru(EtCp)₂ → C₁₄H₁₇Ru* + H*, by C–H scission", "doubts": ["Its top is the highest structure on the lowest way through all that DFT's search calculated, and may be no true saddle.", "Some of these results are doubtful; see the notes after them."], "sort": "scission of one of its C–H bonds", "lengths_at_its_top_Å": {"C–H, parting": 1.44}, "bader_charge_of_the_gas's_atoms_at_its_end_e": -0.59, "reaction_energy_eV": {"r²SCAN+rVV10": -3.94, "rev-vdW-DF2": -3.44, "optB88-vdW": -3.31, "spread": "0.63 eV (16%)"}, "vibrations": "calculated", "log10_prefactor_per_second_at_250_C": 13.0, "notes_on_the_results": {"doubts": ["An approximate top stands in for its transition state, so its rate is rough.", "On its path the molecule comes near its periodic image, so the values include that contact."]}}, "other_reactions": [{"equation": "Ru(EtCp)₂ → Ru(EtCp)* + EtCp*", "no_result": "DFT followed it, but its top, its product or its rate was unsound, so its values are left out. As calculated it wasn't clearly faster than those that are given, though it might be."}], "notes_on_the_results": {"doubts": ["The bound molecule comes within 2.3 Å of its periodic image, so its energy includes that contact.", "The bound molecule has a bond far longer than in the gas (Ru–C, by 114%), so it's only loosely called whole. Its binding, and the barriers that count from it, are those of a molecule that has already opened or partly come apart."]}}}, "inhibitor_on_the_clean_surfaces": {"Ru(0001)": {"cell": "1.01 nm², 64 atoms before the gas, 3×3 k-points and 510 eV", "whole_molecule": {"shortest_distances_Å": {"its N to the face's Ru": 2.35}, "its_most_stretched_bond": "Si–N, by 5%", "bader_charge_of_the_bound_molecule_e": 0.03, "binding_energy_eV": {"r²SCAN+rVV10": -1.45, "rev-vdW-DF2": -1.1, "optB88-vdW": -1.15, "spread": "0.35 eV (24%)"}, "vibrations": "calculated", "desorption": {"log10_prefactor_per_second_at_250_C": 18.7, "log10_rate_constant_per_second": {"r²SCAN+rVV10": [1.7, 5.0, 7.2], "rev-vdW-DF2": [5.9, 8.4, 10.0], "optB88-vdW": [5.3, 7.9, 9.6], "spread": [4.2, 3.4, 2.8]}}}, "fastest_reaction_by_r²SCAN+rVV10_at_250_C": {"equation": "SiMe₃(NMe₂) → C₅H₁₄NSi* + H*, by C–H scission", "doubts": ["Some of these results are doubtful; see the notes after them."], "sort": "scission of one of its C–H bonds", "lengths_at_its_top_Å": {"C–H, parting": 1.45}, "bader_charge_of_the_gas's_atoms_at_its_end_e": -0.6, "reaction_energy_eV": {"r²SCAN+rVV10": -2.25, "rev-vdW-DF2": -1.81, "optB88-vdW": -1.68, "spread": "0.57 eV (25%)"}, "vibrations": "calculated", "log10_prefactor_per_second_at_250_C": 12.0, "notes_on_the_results": {"doubts": ["Its reaction energy is that of a lower form of the product, to which no way was calculated."]}}, "other_reactions": [{"equation": "SiMe₃(NMe₂) → SiMe₃* + NMe₂*", "doubts": ["Some of these results are doubtful; see the notes after them."], "r²SCAN+rVV10": {"reaction_energy_eV": -2.14}, "notes_on_the_results": {"doubts": ["No path was found.", "On its path the molecule comes near its periodic image, so the values include that contact.", "Its reaction energy is that of a lower form of the product, to which no way was calculated."]}}]}, "InGaZnO₄": {"cell": "1.16 nm², 105 atoms before the gas, 1×1 k-points and 540 eV", "whole_molecule": {"shortest_distances_Å": {"its N to the face's H": 1.63}, "bader_charge_of_the_bound_molecule_e": 0.08, "binding_energy_eV": {"r²SCAN+rVV10": -1.02, "rev-vdW-DF2": -0.89, "optB88-vdW": -1.16, "HSE06-D3(BJ)": -1.07, "ωB97M-V": -1.0, "spread": "0.27 eV (26%)"}, "vibrations": "calculated", "desorption": {"log10_prefactor_per_second_at_250_C": 19.3, "log10_rate_constant_per_second": {"r²SCAN+rVV10": [8.2, 10.4, 11.8], "rev-vdW-DF2": [9.8, 11.7, 12.9], "optB88-vdW": [6.6, 9.0, 10.6], "HSE06-D3(BJ)": [7.6, 9.9, 11.4], "ωB97M-V": [8.4, 10.5, 11.9], "spread": [3.2, 2.7, 2.3]}}}, "fastest_reaction_by_r²SCAN+rVV10_at_250_C": {"equation": "O–H* + SiMe₃(NMe₂) → O–SiMe₃* + HNMe₂", "sort": "exchange of its NMe₂ with the face's O–H", "lengths_at_its_top_Å": {"O–H, parting": 2.31, "H–N, forming": 1.03, "Si–O, forming": 1.81}, "desorption_barrier_of_the_by_product_eV": {"r²SCAN+rVV10": 0.56, "rev-vdW-DF2": 0.48, "optB88-vdW": 0.63, "HSE06-D3(BJ)": 0.58, "spread": "0.15 eV (27%)"}, "vibrations": "calculated", "log10_prefactor_per_second_at_250_C": 12.6}, "other_reactions": [{"equation": "SiMe₃(NMe₂) → SiMe₃* + NMe₂*", "r²SCAN+rVV10": {"reaction_energy_eV": -1.54}, "notes_on_the_results": {"doubts": ["A path with a saddle 0.31 eV lower was passed over, for its poorer product or its other stages."]}}]}}, "inhibitor_layers": {"Ru(0001)": {"form": "a layer of SiC₅H₁₄N from SiMe₃(NMe₂), held by C–Ru and N–Ru bonds (SiMe₃(NMe₂) → SiC₅H₁₄N* + ½ H₂)", "molecules_in_the_cell": 3, "molecules_per_nm2": 1.9, "height_Å": 5.4, "bonds_to_the_face": {"C–Ru": {"for_each_molecule": 3.0, "mean_Å": 2.33}, "N–Ru": {"for_each_molecule": 1.0, "mean_Å": 2.34}}, "share_of_the_face_hidden_from_above": 0.8, "widest_opening_from_above_Å": 1.8, "widest_opening_with_one_missing_Å": 7.6, "energy_of_adding_the_first_eV": {"r²SCAN+rVV10": -1.65, "rev-vdW-DF2": -1.35, "optB88-vdW": -1.29, "spread": "0.36 eV (22%)"}, "loss_by_heat": {"equation": "C₅H₁₄NSi* → CH₂* + C₄H₁₂NSi*", "doubts": ["Only the scission of one of each molecule's Si–C bonds was searched. Its other bonds may part far sooner.", "Some of these results are doubtful; see the notes after them."], "reaction_energy_eV": {"r²SCAN+rVV10": -0.73, "rev-vdW-DF2": -0.68, "optB88-vdW": -0.59, "spread": "0.14 eV (19%)"}, "vibrations": "calculated and estimated", "log10_rate_of_crossing_its_top_per_molecule_per_second": {"r²SCAN+rVV10": [10.1, 10.6, 11.0], "rev-vdW-DF2": [10.3, 10.8, 11.1], "optB88-vdW": [9.4, 10.1, 10.5], "spread": [0.9, 0.7, 0.6]}, "notes_on_the_results": {"doubts": ["By r²SCAN+rVV10 at 250 °C its product mostly falls back, so its rate of crossing is an upper limit on its decomposing by this path.", "Another proposed path, which might be lower, came to nothing in DFT.", "In C₅H₁₄NSi* → CH₂* + C₄H₁₂NSi* nothing was followed to the gas. Its products were reached by no joined path, and may still lie far above their lowest places. So the molecule may decompose nearly as fast as it crosses that top.", "Its reaction energy is that of a lower form of the product, to which no way was calculated."]}}, "loss_by_H₂": {"equation": "C₅H₁₄NSi* + H₂ → SiMe₃(NMe₂) + H*", "doubts": ["Some of these results are doubtful; see the notes after them."], "reaction_energy_with_the_by_product_in_the_gas_eV": {"r²SCAN+rVV10": 0.61, "rev-vdW-DF2": 0.45, "optB88-vdW": 0.54, "spread": "0.16 eV (26%)"}, "vibrations": "calculated", "log10_rate_per_molecule_per_second": {"r²SCAN+rVV10": [-1.6, 2.5, 4.5], "rev-vdW-DF2": [1.6, 3.6, 3.9], "optB88-vdW": [2.0, 3.4, 3.5], "spread": [3.6, 1.1, 1.0]}, "notes_on_the_results": {"doubts": ["This is of H₂'s binding. The face has rearranged under the bound molecule, in that 2 of its Ru–C and 1 of its Ru–H bonds parted. The binding includes that, and no barrier to it was searched for.", "This is of H₂'s binding. The bound molecule has a bond far longer than in the gas (H–H, by 31%), so it's only loosely called whole.", "The layer is crowded, in that its weakest molecule gains 0.4 eV less than a lone one in r²SCAN+rVV10. Any one molecule's loss can relieve that, so a fast loss may only thin the layer."]}}}, "InGaZnO₄": {"form": "a layer of SiC₃H₉ from SiMe₃(NMe₂), held by Si–O bonds, in place of some of the face's H (SiMe₃(NMe₂) + H* → SiC₃H₉* + C₂H₇N)", "molecules_in_the_cell": 4, "molecules_per_nm2": 3.4, "height_Å": 3.4, "bonds_to_the_face": {"Si–O": {"for_each_molecule": 1.0, "mean_Å": 1.65}}, "share_of_the_face_hidden_from_above": 0.95, "widest_opening_from_above_Å": 0.9, "widest_opening_with_one_missing_Å": 3.8, "face's_protons_left_in_the_cell": {"O–H": 4}, "energy_of_adding_the_first_eV": {"r²SCAN+rVV10": -1.07, "rev-vdW-DF2": -0.93, "optB88-vdW": -1.11, "HSE06-D3(BJ)": -1.12, "ωB97M-V": -1.09, "spread": "0.19 eV (18%)"}, "loss_by_heat": {"equation": "C₃H₉OSi* + H* → C₃H₁₀OSi", "doubts": ["Some of these results are doubtful; see the notes after them."], "note": "In r²SCAN+rVV10 its top is crossed far faster than this, and the rate is set by the escape of what leaves.", "reaction_energy_with_the_by_product_adsorbed_eV": {"r²SCAN+rVV10": 1.4, "rev-vdW-DF2": 1.13, "optB88-vdW": 1.14, "HSE06-D3(BJ)": 1.39, "ωB97M-V": 1.39, "spread": "0.27 eV (19%)"}, "reaction_energy_with_the_by_product_in_the_gas_eV": {"r²SCAN+rVV10": 2.88, "rev-vdW-DF2": 2.42, "optB88-vdW": 2.71, "HSE06-D3(BJ)": 2.87, "ωB97M-V": 2.98, "spread": "0.56 eV (19%)"}, "vibrations": "calculated", "log10_rate_per_molecule_per_second": {"r²SCAN+rVV10": [-14.4, -8.1, -3.8], "rev-vdW-DF2": [-8.9, -3.6, -0.1], "optB88-vdW": [-12.4, -6.4, -2.4], "HSE06-D3(BJ)": [-14.2, -8.0, -3.7], "ωB97M-V": [-15.5, -9.0, -4.6], "spread": [6.6, 5.4, 4.5]}, "notes_on_the_results": {"doubts": ["Its saddle is very loose, or another motion's.", "The layer is crowded, in that its weakest molecule gains 0.4 eV less than a lone one in r²SCAN+rVV10. Any one molecule's loss can relieve that, so a fast loss may only thin the layer."]}}}}, "precursor_on_a_full_layer": {"Ru(0001)": {"note": "These take the layer as given, though r²SCAN+rVV10 doesn't show it to stay at 150 or 250 or 350 °C.", "cell": "1.57 nm², with 163 atoms in the slab and its layer, 2×2 k-points and a cutoff of 510 eV", "not_searched": ["The clean face's reaction Ru(EtCp)₂ → Ru(EtCp)* + EtCp* wasn't searched here."], "whole_molecule": {"shortest_distances_Å": {"its H to an inhibitor's H": 2.06}, "height_of_its_Ru_above_the_undisturbed_layer's_highest_heavy_atom_Å": 2.9, "bader_charge_of_the_bound_molecule_e": -0.01, "binding_energy_eV": {"r²SCAN+rVV10": -0.63, "rev-vdW-DF2": -0.56, "optB88-vdW": -0.82, "spread": "0.26 eV (41%)"}, "vibrations": "estimated", "desorption": {"log10_rate_constant_per_second": {"r²SCAN+rVV10": [12.0, "at once", "at once"], "rev-vdW-DF2": [12.8, "at once", "at once"], "optB88-vdW": [9.8, 11.4, 12.5], "spread": [3.0, null, null]}}}, "fastest_reaction_by_r²SCAN+rVV10_at_250_C": {"equation": "Ru(EtCp)₂ → C₁₄H₁₇Ru* + H*, by C–H scission", "doubts": ["Some of these results are doubtful; see the notes after them."], "sort": "scission of one of its C–H bonds", "lengths_at_its_top_Å": {"C–H, parting": 1.51}, "reaction_energy_eV": {"r²SCAN+rVV10": -0.47, "rev-vdW-DF2": -0.14, "optB88-vdW": -0.47, "spread": "0.33 eV (70%)"}, "vibrations": "estimated", "log10_prefactor_per_second_at_250_C": 12.6, "notes_on_the_results": {"doubts": ["By r²SCAN+rVV10 at 250 °C its H could return within a second, so its rate holds only if that H is carried off.", "The search moved inhibitors by up to 2.6 Å across the face, and the energies include that. No barrier to those moves was calculated, so the layer may block more than this shows."]}}}, "InGaZnO₄": {"cell": "1.16 nm², with 153 atoms in the slab and its layer, 1×1 k-points and a cutoff of 540 eV", "doubts": ["Some of these results are doubtful; see the notes after them."], "not_searched": ["The clean face's reaction Ru(EtCp)₂ → Ru(EtCp)* + EtCp* wasn't searched here."], "whole_molecule": {"shortest_distances_Å": {"its Ru to an inhibitor's H": 3.16}, "height_of_its_Ru_above_the_undisturbed_layer's_highest_heavy_atom_Å": 3.4, "bader_charge_of_the_bound_molecule_e": 0.01, "binding_energy_eV": {"r²SCAN+rVV10": -0.69, "rev-vdW-DF2": -0.67, "optB88-vdW": -0.97, "HSE06-D3(BJ)": -0.77, "spread": "0.30 eV (43%)"}, "vibrations": "estimated", "desorption": {"log10_prefactor_per_second_at_250_C": 18.2, "log10_rate_constant_per_second": {"r²SCAN+rVV10": [11.3, 12.6, "at once"], "rev-vdW-DF2": [11.6, 12.9, "at once"], "optB88-vdW": [8.0, 10.0, 11.3], "HSE06-D3(BJ)": [10.4, 11.9, 12.9], "spread": [3.6, 2.9, null]}}}, "notes_on_the_results": {"doubts": ["The bound precursor comes within 2.8 Å of its periodic image, so its energy includes that contact."]}}}, "precursor_on_a_layer_with_one_molecule_missing": {"Ru(0001)": {"note": "These take the layer as given, though r²SCAN+rVV10 doesn't show it to stay at 150 or 250 or 350 °C.", "cell": "1.57 nm², with 142 atoms in the slab and its layer, 2×2 k-points and a cutoff of 510 eV", "not_searched": ["No further reaction was searched, since in the learned potential the precursor reacts freely with the face itself."], "whole_molecule": {"shortest_distances_Å": {"its H to the face's Ru": 1.79, "its Ru to the face's Ru": 2.47}, "height_of_its_Ru_above_the_undisturbed_layer's_highest_heavy_atom_Å": -2.6, "bader_charge_of_the_bound_molecule_e": -0.33, "binding_energy_eV": {"r²SCAN+rVV10": -0.91, "rev-vdW-DF2": -0.58, "optB88-vdW": -0.83, "spread": "0.33 eV (36%)"}, "vibrations": "estimated", "desorption": {"log10_prefactor_per_second_at_250_C": 18.0, "log10_rate_constant_per_second": {"r²SCAN+rVV10": [6.7, 8.9, 10.3], "rev-vdW-DF2": [10.6, 12.0, 13.0], "optB88-vdW": [7.6, 9.6, 10.9], "spread": [3.9, 3.1, 2.7]}}}, "fastest_reaction_by_r²SCAN+rVV10_at_250_C": {"equation": "Ru(EtCp)₂ → C₁₄H₁₇Ru* + H*, by C–H scission", "doubts": ["Some of these results are doubtful; see the notes after them."], "sort": "scission of one of its C–H bonds", "lengths_at_its_top_Å": {"C–H, parting": 1.4}, "reaction_energy_eV": {"r²SCAN+rVV10": -1.36, "rev-vdW-DF2": -0.99, "optB88-vdW": -1.31, "spread": "0.37 eV (27%)"}, "vibrations": "estimated", "notes_on_the_results": {"doubts": ["By r²SCAN+rVV10 at 250 °C its H could return within a second, so its rate holds only if that H is carried off.", "Its saddle wasn't followed down to the reactants and the products."]}}}, "InGaZnO₄": {"cell": "1.16 nm², with 141 atoms in the slab and its layer, 1×1 k-points and a cutoff of 540 eV", "not_searched": ["The clean face's reaction Ru(EtCp)₂ → Ru(EtCp)* + EtCp* wasn't searched here."], "whole_molecule": {"shortest_distances_Å": {"its H to the face's O": 2.51}, "height_of_its_Ru_above_the_undisturbed_layer's_highest_heavy_atom_Å": 1.6, "bader_charge_of_the_bound_molecule_e": 0.0, "binding_energy_eV": {"r²SCAN+rVV10": -0.73, "rev-vdW-DF2": -0.68, "optB88-vdW": -1.01, "HSE06-D3(BJ)": -0.8, "spread": "0.33 eV (45%)"}, "vibrations": "estimated", "desorption": {"log10_prefactor_per_second_at_250_C": 18.2, "log10_rate_constant_per_second": {"r²SCAN+rVV10": [10.8, 12.3, "at once"], "rev-vdW-DF2": [11.5, 12.8, "at once"], "optB88-vdW": [7.5, 9.6, 10.9], "HSE06-D3(BJ)": [10.1, 11.7, 12.7], "spread": [4.0, 3.2, null]}}}, "fastest_reaction_by_r²SCAN+rVV10_at_250_C": {"equation": "O–H* + Ru(EtCp)₂ → O–Ru(EtCp)* + EtCpH", "doubts": ["Some of these results are doubtful; see the notes after them."], "sort": "exchange of its EtCp with the face's O–H", "lengths_at_its_top_Å": {"O–H, parting": 1.4, "H–C, forming": 1.34, "Ru–O, forming": 2.21}, "reaction_energy_with_the_by_product_in_the_gas_eV": {"r²SCAN+rVV10": 2.33, "rev-vdW-DF2": 2.41, "optB88-vdW": 2.07, "HSE06-D3(BJ)": 2.59, "spread": "0.52 eV (22%)"}, "desorption_barrier_of_the_by_product_eV": "The products lie under 0.1 eV higher apart than where the path ended, which may be a strained state.", "vibrations": "estimated", "log10_prefactor_per_second_at_250_C": 13.0, "notes_on_the_results": {"doubts": ["Other bonds changed too, or an inhibitor was pushed up, and the energies include that."]}}}}, "comparison": {"about": "These are calculated steps on ideal slabs, and no forecast of whether or where a film grows, even where the methods agree. A rule that we built on such steps called 22 of 50 published cases of selective deposition rightly (44%), where always saying “no selectivity” gets 25. What follows comes from the same states as the rates above. The precursor's uptake is how often an empty site gains it for at least a second. Where the bound molecule stays that long, every collision is assumed to count, less any that a calculated saddle before that state turns back. Otherwise it's the collisions times the chance of its likeliest reaction that leaves its central atom there. It has a range where a product can fall back or carry that atom off, or where the whole molecule, if it ignored its neighbours, would fill most sites but leaves within a second, as the further step that uses that state up takes a second or no time. Where r²SCAN+rVV10 has a by-product leave within that second, its calculated exit is the further step, and gives no range. By our own criterion the inhibitor stays where a lone molecule takes the layer's form within 100 s at 100 Pa, and then can't return to the gas within a second. A form that loses an H to a metal, or an acidic one to a bare metallic nitride's N or a metal's adsorbed O (whose hop to the metal is assumed), stays instead unless it's over 0.2 eV uphill in free energy, with that H adsorbed or gone as H₂ at 0.1 Pa, and always where we lack the H's energy. The layer is then taken to be complete, unless heat removes one of its molecules, or takes one over the top of a scission on a metal (other than a β hydrogen's), within a second, which may only thin it, and the precursor then has no rate. Nor has it where a form that wouldn't last crosses such a top, or loses one of two fragments other than H, sooner than it returns to the gas. Otherwise, where no form stays the surface is taken to be clean, though a few molecules may still break there, and where only another form does, whose layer wasn't calculated, the precursor has no rate. A layer is full by our own cut-off on what a further molecule gains, and a missing molecule's site is as it was before the inhibitor came. Further bonds, cross-links and reactions of a molecule's leftover ligands are left out, and only a few sorts of loss were searched. A form that has given off a by-product is assumed not to return, though on a hydroxylated oxide it might, by taking a neighbouring OH's proton.", "the_inhibitor's_fate": {"Ru(0001)": {"note": "These leave out a possible way of decomposing, which wasn't searched.", "r²SCAN+rVV10": ["thins or decomposes", "thins or decomposes", "thins or decomposes"], "rev-vdW-DF2": ["thins or decomposes", "thins or decomposes", "thins or decomposes"], "optB88-vdW": ["thins or decomposes", "thins or decomposes", "thins or decomposes"]}, "InGaZnO₄": {"r²SCAN+rVV10": ["stays", "stays", "stays"], "rev-vdW-DF2": ["stays", "stays", "stays"], "optB88-vdW": ["stays", "stays", "stays"], "HSE06-D3(BJ)": ["stays", "stays", "stays"]}}, "log10_of_the_precursor's_uptake_on_Ru(0001)_over_that_on_InGaZnO₄": {"without the inhibitor": {"r²SCAN+rVV10": ["0.0 to 18.8", 15.3, 12.8], "rev-vdW-DF2": [20.3, 16.4, 13.7], "optB88-vdW": ["0.0 to 15.8", 13.1, 10.9], "spread": [20.3, 3.3, 2.8]}}, "at_250_C": {"the inhibitor": "By r²SCAN+rVV10, on Ru(0001) the inhibitor thins or decomposes, and on InGaZnO₄ it stays. On Ru(0001) heat breaks up a better-held molecule of the layer in very roughly 10^-11 s (C₅H₁₄NSi* → CH₂* + C₄H₁₂NSi*, -0.7 eV), though its fragments may rejoin. What that leaves can differ from the calculated gap. On Ru(0001) H₂ removes a better-held molecule of the layer in about 10^-3 s (C₅H₁₄NSi* + H₂ → SiMe₃(NMe₂) + H*, +0.6 eV), which may only thin it, as it's crowded. What that leaves can differ from the calculated gap. On InGaZnO₄ no rate is given for the layer's loss by H₂.", "without the inhibitor": "By r²SCAN+rVV10, on Ru(0001) the precursor binds by 3.2 eV and stays, and is assumed to be taken up at every collision, which is an upper limit, as any barrier on its way in is left out. On Ru(0001) its bound state already has a bond far longer than in the gas, and so is partly reacted. On InGaZnO₄ the precursor is taken up by reacting (O–H* + Ru(EtCp)₂ → O–Ru(EtCp)* + EtCpH), at under 10^-10 s⁻¹. On InGaZnO₄ that reaction may have an easier way than the one that is given, so the rate may be too low. Its calculated uptake is at least tenfold faster on Ru(0001) by all 3 methods."}}, "run_times": {"about": "Measured hours of all the calculations that this pair draws on, most of which other records share. A card is a GPU.", "programs": ["dft", "dft", "PET-MAD-S 1.6.0", "dft-python", "simple-dftd3 1.7"], "r²SCAN+rVV10": {"core_hours": 2292.78, "card_hours": 0.26}, "rev-vdW-DF2": {"core_hours": 192.63}, "optB88-vdW": {"core_hours": 181.16}, "HSE06-D3(BJ)": {"core_hours": 97.64, "card_hours": 0.01}, "ωB97M-V": {"core_hours": 102.68, "card_hours": 0.02}, "searches, and other runs": {"core_hours": 671.83, "card_hours": 0.31}}}